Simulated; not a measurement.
{"property": "charge levels of a point defect", "host": "zinc-blende ZnS", "formula": "ZnS", "space_group": "F-43m", "defect": "a vacancy of Zn", "symbol": "v_Zn", "method": "The defects' values and the gaps are calculated by DFT, and not measured. The main ones are the hybrid HSE06's, with r²SCAN's beside them where those were obtained. The program is the DFT code, a plane-wave PAW code, at 420 eV, with one mean-value k-point in each supercell. In every functional the cell is held at r²SCAN's lattice, and the host's sites and the distances between them are r²SCAN's. At each charge r²SCAN relaxed many starts in the small cell (sites, bonds made or broken, spins and random moves), and the best of those in the main cell. HSE06 then relaxed the best few at the charges that might be stable, with further starts where a carrier might settle on one atom. Charged cells have Kumagai and Oba's correction (Phys. Rev. B 89, 195205), by our own code, with the static permittivity. Band edges are the perfect crystal's in the same functional, a hybrid's from a coarse mesh plus r²SCAN's change to a fine one, and they aren't shifted to the measured gap. As a check of the size, r²SCAN's lowest structures were relaxed again in the large cell. There is no spin–orbit coupling, dispersion term or vibrational energy. Each run's spin is collinear and fixed. Open shells with no net spin were tried only on dangling bonds in a covalent crystal, or where some moments had turned over by themselves. Holes on separate anions were mostly tried only with parallel spins, so their net spin is undecided.", "known_error": "Against 60 measured levels of pairs, most of them in Si and none a deep one in an oxide, this method's HSE06 missed by 0.09 eV on average and by at most 0.42, so close levels or spins may be in the wrong order, and 14 of the 60 came out metastable or at or beyond a band's edge. Against 18 measured binding energies HSE06 missed by 0.21 eV on average and by at most 0.74, nearly always binding too strongly. Other functionals' values weren't checked against measurements. Levels in wide-gap oxides and nitrides are probably less sure, since they move with the share of exact exchange. The large cell moved about 95% of r²SCAN's levels and bindings by 0.09 eV or less, though it tends to move a layered host's further. Searching 61 defects again, with three times the random moves, found a lower state in HSE06 for 5 of them, by 0.2 to 0.5 eV, and at 7 of 183 stable charges.", "definitions": "Each charge has the lowest sites, shape and spin that were found for it, so a level may join states on unlike sites. Levels are thermodynamic. Stable charges, structures and unlabelled values are HSE06's. A level at or just beyond an edge is of a localised state, and may lie inside the real gap, above all where HSE06's is too narrow. Another functional's values are for the same charges, from its own valence band, and may lie outside its own gap. They're left out where no such state was obtained in it, or its lowest isn't counted. A state isn't counted if a carrier has over 30% of its weight spread on the far half of the atoms, so shallow, hydrogen-like levels are missing, and such a donor or acceptor shows as charged across the gap. Nor is one in which the host breaks down at an extreme charge, by joining its anions with more holes than the parts bring or by further atoms leaving their sites, though most that have a milder charge's shape do count, as do most pairs with v_O at +2. Such states weren't searched in full. A state's energy is its cell's less the perfect cell's, with its electrons exchanged at the valence band's top and no reservoir for its atoms. Its nearest atoms are in Å from its middle. An atom's moment is the spin in its share of the cell, which can be a neighbour's dangling bond's. A small v is a vacancy.", "notes_with_values_in_HSE06_unless_they_name_another_method": ["Some of these results are doubtful; see the notes after them."], "band_gap_eV": {"HSE06": 3.37, "r2SCAN": 2.7}, "stable_charges_in_HSE06": [1, 0, -2], "charge_transition_levels": [{"transition": "(+1/0)", "above_valence_band_eV": {"HSE06": 0.16, "r2SCAN": -0.13, "r2SCAN_in_the_large_cell": -0.1}, "below_conduction_band_in_HSE06_eV": 3.22}, {"transition": "(0/-2)", "above_valence_band_eV": {"HSE06": 0.94, "r2SCAN": 0.44, "r2SCAN_in_the_large_cell": 0.42}, "below_conduction_band_in_HSE06_eV": 2.44}], "levels_of_metastable_charges_between": [{"transition": "(0/-1)", "above_valence_band_eV": {"HSE06": 1.0, "r2SCAN": 0.26, "r2SCAN_in_the_large_cell": 0.25}, "below_conduction_band_in_HSE06_eV": 2.38}, {"transition": "(-1/-2)", "above_valence_band_eV": {"HSE06": 0.87, "r2SCAN": 0.61, "r2SCAN_in_the_large_cell": 0.6}, "below_conduction_band_in_HSE06_eV": 2.5}], "states": [{"method": "HSE06", "charge": 1, "stable_for_fermi_levels_eV": [0.0, 0.16], "net_spin_μB": 1, "structure": "A 4-fold site of Zn is empty. Of the host's other atoms, these have drawn together: S–S from 3.81 to 2.11 Å. Of the host's other atoms, these have drawn apart: Zn–S from 2.33 to 3.55 Å and Zn–S from 2.33 to 3.59 Å. Its largest moments, in μB, are 0.69 on S.", "energy_eV": {"HSE06": 3323.533}, "of_which_Kumagai_Oba_correction_eV": 0.066, "nearest_atoms": ["S 0.77 1.46 0.71", "S -0.73 1.46 -0.78", "S -1.25 -1.33 1.25", "S 1.44 -1.47 -1.44"], "next_state_found": {"method": "HSE06", "higher_by_eV": {"HSE06": 0.43}, "net_spin_μB": 1, "structure": "A 4-fold site of Zn is empty. Of the host's other atoms, these have drawn together: S–S from 3.81 to 2.12 Å. Of the host's other atoms, these have drawn apart: S–Zn from 2.33 to 3.69 Å. Its largest moments, in μB, are 0.39 on S and 0.29 on S."}}, {"method": "HSE06", "charge": 0, "stable_for_fermi_levels_eV": [0.16, 0.94], "net_spin_μB": 0, "structure": "A 4-fold site of Zn is empty. Of the host's other atoms, these have drawn together: S–S from 3.81 to 2.11 Å. Of the host's other atoms, these have drawn apart: Zn–S from 2.33 to 3.57 Å and Zn–S from 2.33 to 3.57 Å.", "energy_eV": {"HSE06": 3323.689}, "of_which_Kumagai_Oba_correction_eV": 0, "nearest_atoms": ["S 0.74 1.48 0.74", "S -0.75 1.48 -0.75", "S -1.29 -1.31 1.29", "S 1.29 -1.31 -1.29"], "next_state_found": {"method": "HSE06", "higher_by_eV": {"HSE06": 0.53}, "net_spin_μB": 2, "structure": "A 4-fold site of Zn is empty. Its largest moments, in μB, are 0.62 on S, 0.62 on S and 0.16 on S."}}, {"method": "HSE06", "charge": -1, "stable_for_fermi_levels_eV": null, "net_spin_μB": 1, "structure": "A 4-fold site of Zn is empty. Its largest moments, in μB, are 0.65 on S.", "energy_eV": {"HSE06": 3324.687}, "of_which_Kumagai_Oba_correction_eV": 0.209}, {"method": "HSE06", "charge": -2, "stable_for_fermi_levels_eV": [0.94, 3.37], "net_spin_μB": 0, "structure": "A 4-fold site of Zn is empty.", "energy_eV": {"HSE06": 3325.559}, "of_which_Kumagai_Oba_correction_eV": 0.695, "nearest_atoms": ["S -1.29 -1.29 1.29", "S -1.29 1.29 -1.29", "S 1.30 -1.30 -1.29", "S 1.30 1.29 1.30"]}], "search": {"charges_tried": [-4, -3, -2, -1, 0, 1, 2], "r2SCAN_relaxations_in_the_small_cell": 377, "r2SCAN_relaxations_in_the_main_cell": 33, "HSE06_relaxations": 20}, "host_crystal": {"lattice": "relaxed in r²SCAN", "primitive_cell_Å": ["2.6945 -2.6945 0.0000", "-2.6945 0.0000 -2.6945", "2.6945 2.6945 0.0000"], "atoms_Å": ["Zn 0.0000 0.0000 0.0000", "S 1.3472 -1.3472 -1.3472"], "static_permittivity_in_r2SCAN_xx_yy_zz": [8.5, 8.5, 8.5], "supercells": {"small": {"atoms": 64, "nearest_image_Å": 10.8}, "main": {"atoms": 216, "nearest_image_Å": 16.2, "matrix": [[-3, 0, 3], [-3, 0, -3], [-3, -6, -3]], "k_point": [0.23, -0.23, -0.25]}, "large": {"atoms": 512, "nearest_image_Å": 21.6}}}, "notes_on_the_results": {"notes_with_values_in_HSE06_unless_they_name_another_method": ["v_Zn(+1) has more bonds between the host's anions than at -2, so its further holes may be held by the rearranged host as much as by the defect."]}, "run_times": ["search of many r²SCAN relaxations, four at a time, in the small cell, 7 runs (63 atoms): 554 to 1,477 s each on 16 vCPUs (AMD EPYC).", "r²SCAN relaxation, in the main cell, 34 runs: 4 to 14 s each on one H100.", "HSE06 band edges, in the primitive cell (2 atoms): 10 s on 32 vCPUs (AMD EPYC).", "r²SCAN band edges, in the primitive cell, 2 runs (2 atoms): 5 to 21 s each on 32 vCPUs (AMD EPYC).", "HSE06 relaxation, in the main cell, 21 runs: 10 to 74 s each on one H100.", "r²SCAN relaxation, in the large cell, 5 runs: 10 to 33 s each on one H100."]}